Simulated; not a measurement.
{"formula": "TaMo7", "space_group": "Pmmm", "property": "Bader charges", "method": {"name": "r²SCAN, with Bader's analysis of the density", "program": "our DFT code", "known_error": "In our tests on over 100 crystals, our DFT code's and VASP's mean charges of an element differed by 0.01 e in the median, and by about 0.3 e at most, in perchlorates, where our DFT code's match a calculation with all the electrons."}, "notes": ["Sites are numbered by element in the order of the structure's list, and are given only where an element's atoms differ by 0.05 e or more.", "A Bader charge is not an oxidation state: in a salt it's usually smaller, and in an alloy it also counts how the atoms share the space.", "Our own script averages the atoms' charges, and gives any maximum of the density on a bond between two like atoms of a non-metal or metalloid to those atoms.", "Electrons between the atoms, as in an electride, count as an atom's unless the density has a maximum there.", "The values leave out spin–orbit coupling."], "values": {"mean_charges_e": {"Ta": 0.63, "Mo": -0.09}, "charges_of_unlike_sites_e": {"Mo1": 0.01, "Mo2": -0.29, "Mo3": -0.01, "Mo4": -0.02, "Mo5": -0.15}, "mean_basin_volumes_Å3": {"Ta": 14.9, "Mo": 16.0}}, "structure": {"cell": {"a": 3.17, "b": 4.48, "c": 8.96}, "sites": [["Ta", "1a", 0, 0, 0], ["Mo", "1c", 0, 0, 0.5], ["Mo", "1f", 0.5, 0.5, 0], ["Mo", "1h", 0.5, 0.5, 0.5], ["Mo", "2r", 0, 0.5, 0.2514], ["Mo", "2s", 0.5, 0, 0.2552]], "relaxed_in": "r²SCAN", "starting_structure": "a calculated one from the Alexandria database"}, "ground_state": {"method": "r²SCAN", "program": "our DFT code", "energy_above_hull_meV_per_atom": 5, "magnetic_order": "none"}, "run_times": {"this_property": ["Our DFT code, r²SCAN single point with Bader charges (8 atoms, 704 k-points): 57 s on 4 vCPUs (Intel Xeon)."]}}